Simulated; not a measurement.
{"formula": "Sr2NbO3N", "space_group": "Cmcm", "property": "Seebeck coefficient against doping and temperature", "of": {"carriers": "holes"}, "method": {"name": "Boltzmann equation at a constant relaxation time, on r²SCAN's bands with spin–orbit coupling", "program": "The DFT code and BoltzTraP2 26.3.1", "known_error": "In our tests on 18 doped crystals with gaps under 1 eV in r²SCAN, it missed 76 measured coefficients by 24 μV/K in the median, and nine in ten by under 100."}, "notes": ["BoltzTraP2 interpolated the bands from 418 k-points that symmetry leaves distinct, and misses further points near the edges by about 1 meV.", "Each mass is that of one parabolic band with as many holes and the same conductivity or Seebeck coefficient. Those are of the holes alone, and count the undoped crystal's own among them.", "While one sign of carrier conducts, the coefficient depends on how the relaxation time changes with energy, and not on its length. The second set of values has scattering in proportion to the density of states, which in doped crystals missed measurements by more, nearly always falling short, and sometimes had the wrong sign.", "The highest power factor is sought among the dopings of 10¹⁷ to 10²¹ per cm³ that give the coefficient the carriers' own sign, and leave the Fermi level within 0.5 eV of the gap.", "Doping only moves the Fermi level in the static crystal's bands, which is crude at 10²¹ per cm³. Phonon drag and polarons are left out, and whether the crystal can be so doped or so heated isn't calculated."], "caution": "Some of these results are doubtful; see the notes after them.", "values": {"net_doping_per_cm3": [1e+18, 1e+19, 1e+20, 1e+21], "seebeck_coefficient_microvolt_per_K": {"300 K": [524, 326, 132, 20], "600 K": [586, 388, 192, 41], "900 K": [455, 424, 229, 63]}, "seebeck_coefficient_with_scattering_by_density_of_states_microvolt_per_K": {"300 K": [511, 314, 121, 8], "600 K": [570, 372, 175, 20], "900 K": [317, 402, 208, 34]}, "seebeck_coefficient_by_axis_microvolt_per_K": {"a": {"300 K": [417, 217, 10, 105], "600 K": [497, 302, 127, 205], "900 K": [71, 569, 460, 462]}, "b": {"300 K": [526, 328, 134, 19], "600 K": [588, 390, 193, 37], "900 K": [387, 423, 229, 53]}, "c": {"300 K": [524, 326, 132, 20], "600 K": [586, 387, 191, 43], "900 K": [478, 424, 229, 66]}}, "conductivity_over_relaxation_time_1e18_per_ohm_m_s": {"300 K": [0.058, 0.57, 5.5, 35], "600 K": [0.052, 0.51, 5.0, 34], "900 K": [0.057, 0.47, 4.5, 33]}, "conductivity_over_relaxation_time_by_axis_1e18_per_ohm_m_s": {"a": {"300 K": [9.9e-06, 8.9e-05, 0.00035, 0.0027], "600 K": [3.8e-06, 3.7e-05, 0.00023, 0.0041], "900 K": [5.6e-06, 3.3e-05, 0.0003, 0.0098]}, "b": {"300 K": [0.041, 0.41, 3.9, 26], "600 K": [0.037, 0.37, 3.6, 25], "900 K": [0.044, 0.34, 3.3, 24]}, "c": {"300 K": [0.13, 1.3, 12, 79], "600 K": [0.12, 1.2, 11, 78], "900 K": [0.13, 1.1, 10, 76]}}, "undoped_seebeck_coefficient_microvolt_per_K": {"600 K": -229, "900 K": -173}, "undoped_seebeck_coefficient_with_scattering_by_density_of_states_microvolt_per_K": {"600 K": -486, "900 K": -362}, "undoped_seebeck_coefficient_by_axis_microvolt_per_K": {"a": {"600 K": -738, "900 K": -513}, "b": {"600 K": -401, "900 K": -297}, "c": {"600 K": -150, "900 K": -115}}, "undoped_conductivity_over_relaxation_time_1e18_per_ohm_m_s": {"600 K": 0.0011, "900 K": 0.038}, "undoped_conductivity_over_relaxation_time_by_axis_1e18_per_ohm_m_s": {"a": {"600 K": 3.6e-07, "900 K": 9.7e-06}, "b": {"600 K": 0.0011, "900 K": 0.036}, "c": {"600 K": 0.0023, "900 K": 0.078}}, "undoped_carriers_of_each_sign_per_cm3": {"600 K": 8100000000000000.0, "900 K": 2.9e+17}, "fermi_level_below_the_valence_band_top_eV": {"300 K": [-0.1, -0.04, 0.04, 0.31], "600 K": [-0.25, -0.13, 0.01, 0.31], "900 K": [-0.41, -0.23, -0.04, 0.3]}, "conductivity_mass_in_electron_masses": {"300 K": [0.49, 0.49, 0.52, 0.8], "600 K": [0.55, 0.55, 0.57, 0.82], "900 K": [0.6, 0.6, 0.62, 0.85]}, "seebeck_mass_in_electron_masses": {"300 K": [1.3, 1.3, 1.1, 0.66], "600 K": [1.0, 1.0, 0.96, 0.69], "900 K": [0.92, 0.92, 0.88, 0.71]}, "highest_power_factor_over_relaxation_time_1e10_W_per_m_K2_s": {"300 K": 10, "600 K": 18, "900 K": 26}, "doping_at_that_power_factor_per_cm3": {"300 K": 6e+19, "600 K": 1e+20, "900 K": 2e+20}, "seebeck_coefficient_at_that_power_factor_microvolt_per_K": {"300 K": 173, "600 K": 172, "900 K": 175}, "gap_of_these_bands_eV": 0.97}, "structure": {"cell": {"a": 12.493, "b": 5.794, "c": 5.724}, "sites": [["Sr", "8g", 0.144, 0.2265, 0.25], ["Nb", "4c", 0, 0.7305, 0.25], ["O", "4a", 0, 0, 0], ["O", "8g", 0.1609, 0.7747, 0.25], ["N", "4b", 0, 0.5, 0]], "relaxed_in": "r²SCAN", "starting_structure": "a calculated one from the Open Quantum Materials Database"}, "ground_state": {"method": "r²SCAN", "program": "dft", "energy_above_hull_meV_per_atom": 0, "magnetic_order": "none"}, "notes_on_the_results": {"notes": ["The undoped crystal's own electrons and holes change the coefficient by 10 μV/K or more up to 10¹⁸ per cm³ at 900 K, and the second set's often at heavier doping and lower temperature too. Those values hang on the gap, and on giving electrons and holes the same relaxation time. r²SCAN usually makes a gap too narrow. HSE06 gives these bands a gap of 1.52 eV.", "The bands have a gap of 0.97 eV, against a gap of 0.97 eV without spin–orbit coupling.", "Within 0.3 eV of their top, the valence bands have maxima at Γ (one valley).", "The undoped values hang on the gap, and the coefficient above all on the assumption that electrons and holes have the same relaxation time. At 600 K they hold only for a perfect crystal, since a real one's defects can outnumber so few carriers. At 300 K the gap is too wide for the sums to give them.", "The values without an axis are for grains of all orientations side by side. It can conduct under 5% as well along a as it does at best, so the coefficient there is of little use, and a few carriers of the other sign can set it.", "The remaining notes are on the crystal's structure and ground state.", "At its size, the gap in r²SCAN is typically 20 to 40% too narrow, by our tests, and can be under half the real one."]}, "run_times": {"this_property": ["r²SCAN+SOC single point with band energies, 4 runs (14 atoms, 96 k-points): from 18 s (bands at 42 k-points) to 44 s (bands at 173 k-points) on 16 vCPUs (AMD EPYC), summing to 2.0 min.", "BoltzTraP2, band interpolation and Boltzmann transport (14 atoms, 6 bands, 418 irreducible k-points): 14 s on 4 vCPUs (AMD EPYC).", "BoltzTraP2, band interpolation and search for valleys (14 atoms, 6 bands, 418 irreducible k-points): 12 s on 4 vCPUs (AMD EPYC).", "Together these used 34 vCPU-minutes."]}}